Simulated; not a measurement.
{"formula": "Fe2IrCl8", "space_group": "Cm", "property": "magnetic ordering temperature, exchange couplings and magnons", "method": {"name": "r²SCAN+U+rVV10 (U = 2.5 eV on Fe) fit to collinear orders' energies, with a classical Monte Carlo", "program": "The DFT code and UppASD 6.0.2", "known_error": "On oxides and fluorides with a U it was mostly too low, and came within a quarter of the measured ordering temperature for 7 of 9 in our first test but only 1 of 11 in a second, where it gave 0.1 to 2 times the measured one, and it was far too high for a ferromagnetic iodide."}, "notes": ["These values belong to the calculated collinear order, which may well not be the real one, and another order would have others.", "The couplings are from the energies of collinear orders, with the relaxed crystal held. 19 runs were made, in cells of up to 44 atoms. The k-meshes have 20 to 40 points.", "The Curie–Weiss temperature is much rougher than an ordering temperature, and can have the wrong sign where couplings compete.", "A coupling's neighbours are the number of such pairs that an atom of its first site has, on average.", "With a U the couplings and magnons may still be too strong. Classical spins order too low, which can hide that in the temperature.", "An element's sites are numbered as they come in the structure.", "The values leave out spin–orbit coupling.", "The remaining notes are on the crystal's structure and ground state.", "In our tests on five chlorides and bromides, the gap in r²SCAN with a U was up to 1.5 eV too narrow.", "r²SCAN+U+rVV10 can choose the wrong magnetic order, or give one to a crystal that really has none.", "With a U, an order of the d orbitals can distort a crystal far more than it really does."], "caution": "Some of these results are doubtful; see the notes after them.", "structure": {"cell": {"a": 13.122, "b": 6.914, "c": 5.989, "beta": 90.46}, "sites": [["Fe", "2a", 0, 0, 0], ["Fe", "2a", 0.3192, 0, 0.8604], ["Ir", "2a", 0.1478, 0, 0.4288], ["Cl", "2a", 0.3048, 0, 0.2458], ["Cl", "2a", 0.4803, 0, 0.7603], ["Cl", "2a", 0.8411, 0, 0.0868], ["Cl", "2a", 0.9921, 0, 0.6209], ["Cl", "4b", 0.083, 0.2416, 0.1847], ["Cl", "4b", 0.2155, 0.2324, 0.6705]], "relaxed_in": "r²SCAN+U+rVV10 (U = 2.5 eV on Fe)", "starting_structure": "a calculated one from the Alexandria database"}, "values": {"neel_temperature_K": 7.5, "mean_field_temperature_K": 16, "curie_weiss_temperature_K": -9.5, "model_keeps_the_order": null, "magnon_bandwidth_meV": null, "mean_spins_with_what_they_induce_μB": {"Fe1": 5.0, "Fe2": 4.0}, "chief_couplings": [{"pair": "Fe1–Fe2", "distance_Å": 4.27, "neighbours": 1, "spins": "opposed", "J_meV": -0.33}, {"pair": "Fe1–Fe2", "distance_Å": 4.27, "neighbours": 2, "spins": "parallel", "J_meV": 0.28}, {"pair": "Fe1–Fe2", "distance_Å": 6.61, "neighbours": 1, "spins": "opposed", "J_meV": -1.71}, {"pair": "Fe1–Fe2", "distance_Å": 6.66, "neighbours": 2, "spins": "parallel", "J_meV": -0.25}, {"pair": "Fe1–Fe1", "distance_Å": 5.99, "neighbours": 2, "spins": "parallel", "J_meV": 1.01}, {"pair": "Fe1–Fe1", "distance_Å": 6.91, "neighbours": 2, "spins": "parallel", "J_meV": -0.35}, {"pair": "Fe1–Fe1", "distance_Å": 7.42, "neighbours": 4, "spins": "opposed", "J_meV": -0.41}, {"pair": "Fe2–Fe2", "distance_Å": 5.99, "neighbours": 2, "spins": "parallel", "J_meV": -0.18}, {"pair": "Fe2–Fe2", "distance_Å": 7.42, "neighbours": 4, "spins": "opposed", "J_meV": -0.12}]}, "ground_state": {"method": "r²SCAN+U+rVV10", "program": "dft", "energy_above_hull_meV_per_atom": 108, "magnetic_order": "antiferromagnetic"}, "notes_on_the_results": {"notes": ["They are fitted to E = −Σ J e·e over pairs of unit vectors, so a positive J favours parallel spins. There are 11 couplings, out to 8.1 Å, which take in those of longer bonds. Of the couplings, 2 are too small to tell from none, and taken as none. The fit has no separate term for 2 bonds within that reach, the shortest at 7.99 Å, so their couplings are either missing or taken in by others. The fit misses the energies by 0.05 meV per spin, where those energies span 4.2 meV per spin. So large a misfit could hide weak couplings that matter, so the results are rough.", "All of one atom's couplings add up to: Fe1 +5.05, Fe2 +2.22 meV. In such a sum each counts as positive where it favours this order. In the model, parallel spins lie 3.1 meV per spin above this order, with the structure held.", "Cooled in UppASD, the model ends in a spiral or canted state, 0.01 meV per spin below this order. That gain is 0.8% of the cooled state's energy. In that state the Fe1–Fe1 pairs at 6.91 Å that are parallel in this order have a mean cosine of +0.17, and the Fe1–Fe1 pairs at 7.42 Å that are opposed in this order have a mean cosine of −0.77. The gain is under twice what the fit misses its own energies by, so it doesn't show which state is really lower.", "In a classical Monte Carlo (UppASD) the cooled state orders at 7.5 K, against 16 K in mean field. That state isn't the collinear order that was calculated, but is nearly level with it and has no net moment either, so its temperatures are taken for the crystal's.", "With the same couplings, quantum spins that all had one S would have mean-field and Curie–Weiss temperatures (S + 1)/S times as large as these classical ones. But the model's moments differ in size, and if the real spins do too, no such factor holds.", "The remaining notes are on the crystal's structure and ground state.", "The crystal's relaxation began in space group C2/m with 11 atoms in the primitive cell, and didn't keep that symmetry."]}, "run_times": {"this_property": ["r²SCAN+U+rVV10 single point, 19 runs (spin-polarised): from 31 s (22 atoms, 40 k-points) to 2.2 min (44 atoms, 24 k-points) on 16 vCPUs (Intel Xeon), summing to 24 min.", "UppASD, classical Heisenberg Monte Carlo temperature scan with the model's ground state (4 spins and 26 couplings per cell, supercells of some thousands of spins): 35 s on 16 vCPUs (AMD EPYC).", "Together these used 6.7 vCPU-hours."]}}